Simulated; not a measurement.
{"title": "On bare anatase TiO₂(101), BBr₃ converts the oxide: one Ti atom leaves with Br ligands, and the rest of the reagent stays", "sort": "conversion", "process": "A model of a step in thermal atomic layer etching. Materials and reagents are varied systematically, so this pair needn't be a known or workable etch.", "surface": "bare anatase TiO₂(101). The reacting atom is one of the top Ti atoms, chosen for its low coordination. It starts with 5 O as neighbours.", "notation": "Each energy is that of its equation's right side less the left, so it's negative where energy is released. What isn't in square brackets is a gas.", "series": [{"series": "On oxides, BBr₃ converts the oxide: a metal atom leaves with Br ligands, and the rest of the reagent stays", "what_changes": "the surface", "here": "bare anatase TiO₂(101)"}], "method": {"slab": "The slab was cut from the bulk crystal, with 4 corrugated layers, of which the lowest is held. Its back is bare and relaxed. For this record DFT relaxed all but the 48 held atoms of the slab's 192 (Ti₆₄O₁₂₈), in a periodic cell of 12.73 by 12.73 Å at 107° (1.55 nm²) that is 32.5 Å high.", "dft": "Plane-wave PAW DFT in our DFT code, with a cutoff of 570 eV (around which the plane waves fade out), the Γ point alone, Gaussian smearing of 0.02 eV and a dipole correction. Each gas is one molecule in a box, at the same cutoff. Structures were converged on r²SCAN+rVV10's own forces, to 0.03 eV/Å unless a doubt says otherwise, by our optimiser, in which a learned potential only chooses the next point. Each energy is then a single point with a search for lower electronic states, magnetic ones included. The values in HSE06-D3(BJ), rev-vdW-DF2, RPBE and ωB97M-V are such single points on r²SCAN+rVV10's structures, and not those methods' own minima or saddles. RPBE has no dispersion term, so can put a state that dispersion binds, as it does a large adsorbed molecule, far too high.", "search": "Each changed surface was searched with the potential PET-MAD-S 1.6, learned from r²SCAN without spin, with D3(BJ) added, in 624 relaxations from random starts, short hot dynamics, ligands placed anew and hops of anions. Only forms in which every ligand is whole and bonded to some metal atom or the new centre, and no other metal atom has moved by over 1.6 Å, were counted. Those counts include a deeper search, from new starts and with more moves of anions, for the surface with 2 B in place of its Ti atom, and 2 Br adsorbed. Molecules' shapes and spins were searched with the learned potential OrbMol-v2. DFT relaxed the lowest one or few of each, and its own lowest is given. A lower form may exist."}, "known_errors": ["This sort of step hasn't been checked against measurements on surfaces.", "A search with twice the effort and another seed led DFT to a form of one of the changed surfaces over 0.1 eV lower in 11 of 46 repeated cases (by up to 1.33 eV). Those repeats were made without any deeper search. On halides, slabs with 1.5 to 2.1 times the atoms changed 12 cases' energies by 0.076 eV on average (2.1% of their mean size), and by at most 0.22. VASP, on the same structures and where it found the same total moments, changed 26 cases' energies by 0.035 eV on average (1.3% of their mean size), and by at most 0.18. A finer k-mesh changed 24 cases' energies by 0.007 eV on average (0.2% of their mean size), and by at most 0.08.", "With two or more ligands on the atom, one search alone can miss a far lower form. ", "Molecules and crystals passed our check of the changes between like cases, against measured or tabulated enthalpies, which include the vibrations that these energies lack. r²SCAN+rVV10's mean errors, with their shares of the enthalpies' mean size, were 0.17 eV (5%) for 19 sublimations of halides, 0.10 eV (9%) for 13 gaseous dimers and adducts, 0.31 eV (33%) for 9 gas reactions that each exchange two to four F for Cl (half of it from InF₃ alone) and 0.33 eV (35%) for 4 reactions that form gaseous acetylacetonates. In the first two groups its values mostly lie above the enthalpies. On r²SCAN+rVV10's structures the four shares were 4, 8, 50 and 52% in HSE06-D3(BJ); 11, 10, 39 and 46% in rev-vdW-DF2; 43, 42, 41 and 53% in RPBE; 4, 5, 35 and 24% in ωB97M-V.", "Energies are electronic ones, extrapolated to no smearing, with no zero-point, thermal or entropy terms and no spin–orbit coupling. They hold for this slab and coverage, and the slab's size wasn't varied for this case.", "These are differences between minima. No barrier was calculated, nor any decomposition of the ligands, and each gas is the one written molecule, though some would condense or form larger ones.", "A conversion counts from the free reagent and the bare surface, so it includes the binding of all that stays. The merely adsorbed reagent may lie far lower, so a negative value doesn't show that the oxide is etched."], "values": [{"quantity": "energy of the conversion", "definition": "[the starting surface] + 2 BBr₃ → [the surface with 2 B in place of its Ti atom, and 2 Br adsorbed] + TiBr₄", "eV": {"r²SCAN+rVV10": -3.23, "HSE06-D3(BJ)": -3.07, "rev-vdW-DF2": -3.06, "RPBE": -2.49, "ωB97M-V": -3.03}, "agreement": "The 4 methods with dispersion agree on the sign, and span 0.20 eV, or 6% of r²SCAN+rVV10's value. RPBE, without dispersion, has the same sign as r²SCAN+rVV10."}], "states": {"about": "All of these are r²SCAN+rVV10's, unless a key names another method. An atom's number is its place in the cell, and a bonded neighbour is any atom within about 1.3 times the sum of the covalent radii. A slab's gap and edges are those of the whole thin slab at its k-points, surface states and underside included, so they aren't the material's own. Where a molecule has no bound empty level, its LUMO is a state of its box. The dipole is the whole cell's, and is positive where its positive end is on top. Numbers differ from state to state. Positions are those of the reacting atom, its ligands and their bonded neighbours, or of the atoms around a vacancy, with the vacuum along +z.", "each": [{"state": "the starting surface", "formula": "Ti₆₄O₁₂₈", "bonded_neighbours_Å": {"Ti181": "O149 1.77, O189 1.82, O173 1.97, O175 1.97, O164 2.03"}, "bonds_that_tie_it_to_the_surface_Å": {"Ti181": [1.77, 1.82, 1.97, 1.97, 2.03]}, "bader_charges_e": {"Ti181": 2.29}, "gap_eV": {"r²SCAN+rVV10": 2.84, "HSE06-D3(BJ)": 3.98}, "band_edges_from_the_vacuum_eV": {"r²SCAN+rVV10": {"highest_filled": -7.83, "lowest_empty": -4.99}, "HSE06-D3(BJ)": {"highest_filled": -8.55, "lowest_empty": -4.58}}, "dipole_e_Å": 0.01, "positions_Å": "O149 4.03 8.75 16.42; O164 6.37 7.03 17.39; O173 4.08 6.37 18.14; O175 6.32 9.41 18.14; Ti181 4.79 8.19 17.92; O189 3.51 9.14 18.80"}, {"state": "BBr₃", "formula": "BBr₃", "bonded_neighbours_Å": {"B1": "Br4 1.90, Br3 1.90, Br2 1.90"}, "bader_charges_e": {"B1": 1.73, "Br4": -0.58}}, {"state": "the surface with 2 B in place of its Ti atom, and 2 Br adsorbed", "formula": "Ti₆₃B₂O₁₂₈Br₂", "other_starts_relaxed_by_dft_lie_higher_by_eV": [0.0, 0.09, 0.12, 0.13], "bonded_neighbours_Å": {"B192": "O188 1.46, O173 1.48, O149 1.49, O164 1.50", "B193": "O188 1.34, O175 1.38, Br194 1.93"}, "bonds_that_tie_it_to_the_surface_Å": {"B192": [1.46, 1.48, 1.49, 1.5], "B193": [1.34, 1.38]}, "ligands'_bonds_to_metal_atoms_Å": ["Br: Br194–B193 1.93", "Br: Br195–Ti181 2.39"], "bader_charges_e": {"B192": 2.44, "B193": 2.24, "Br194": -0.62, "Br195": -0.5, "sum over the ligands": -1.12}, "gap_eV": {"r²SCAN+rVV10": 1.97, "HSE06-D3(BJ)": 2.83}, "band_edges_from_the_vacuum_eV": {"r²SCAN+rVV10": {"highest_filled": -7.49, "lowest_empty": -5.52}, "HSE06-D3(BJ)": {"highest_filled": -7.98, "lowest_empty": -5.15}}, "dipole_e_Å": -0.47, "positions_Å": "O149 3.90 8.67 16.54; O164 5.97 7.41 17.35; O173 3.92 6.49 17.75; O175 6.46 9.67 18.60; Ti181 -0.40 9.70 18.37; O188 4.36 8.59 18.82; B192 4.55 7.82 17.59; B193 5.32 9.38 19.32; Br194 5.11 10.10 21.09; Br195 0.39 9.19 20.58"}, {"state": "TiBr₄", "formula": "TiBr₄", "bonded_neighbours_Å": {"Ti1": "Br5 2.32, Br4 2.32, Br2 2.32, Br3 2.32"}, "bader_charges_e": {"Ti1": 1.87, "Br2": -0.47, "Br3": -0.47, "Br4": -0.47, "Br5": -0.47}, "homo_lumo_gap_eV": {"r²SCAN+rVV10": 3.4, "HSE06-D3(BJ)": 4.3}, "positions_Å": "Ti1 7.74 7.34 7.64; Br2 6.14 6.38 6.25; Br3 7.36 9.63 7.79; Br4 7.60 6.39 9.75; Br5 9.85 6.96 6.76"}]}, "run_times": ["r²SCAN+rVV10 relaxation in our DFT code, with the learned potential PET-MAD choosing the steps, 6 runs (192 to 195 atoms): 108 to 275 s each on 16 vCPUs (AMD EPYC, Intel Xeon).", "r²SCAN+rVV10 single point in our DFT code, with a search for lower electronic states, 6 runs (192 to 195 atoms): 296 to 891 s each on 16 vCPUs (AMD EPYC, AMD EPYC 9755, Intel Xeon, Intel Xeon Platinum 8488C).", "search for low forms with the learned potential PET-MAD and D3(BJ), 4 runs (195 atoms): 6,181 to 9,962 s each on 16 vCPUs (AMD EPYC).", "search for low forms with the learned potential PET-MAD and D3(BJ) (192 atoms): 4,160 s on 32 vCPUs (AMD EPYC).", "rev-vdW-DF2 single point in our DFT code, with a search for lower electronic states, 2 runs (192 to 195 atoms): 127 to 201 s each on 16 vCPUs (AMD EPYC).", "RPBE single point in our DFT code, with a search for lower electronic states, 2 runs (192 to 195 atoms): 111 to 228 s each on 16 vCPUs (Intel Xeon).", "HSE06-D3(BJ) single point in our DFT code, with a search for lower electronic states (192 atoms): 30 s on one H200.", "ωB97M-V single point in our DFT code, with a search for lower electronic states (192 atoms): 55 s on one H200.", "search for a molecule's low forms with the learned potential OrbMol-v2, 2 runs (4 to 5 atoms): 10 to 11 s each on 8 vCPUs (AMD EPYC).", "r²SCAN+rVV10 relaxation of a molecule in our DFT code, with the learned potential OrbMol-v2 choosing the steps, 2 runs (4 to 5 atoms): 14 to 39 s each on 16 vCPUs (AMD EPYC, Intel Xeon).", "r²SCAN+rVV10 single point of a molecule in our DFT code, with a search for lower electronic states, 2 runs (4 to 5 atoms): 34 to 74 s each on 8 vCPUs (AMD EPYC, Intel Xeon).", "rev-vdW-DF2 single point of a molecule in our DFT code, with a search for lower electronic states, 2 runs (4 to 5 atoms): 21 to 45 s each on 8 vCPUs (AMD EPYC, Intel Xeon).", "RPBE single point of a molecule in our DFT code, with a search for lower electronic states, 2 runs (4 to 5 atoms): 10 to 18 s each on 8 vCPUs (AMD EPYC, Intel Xeon).", "HSE06-D3(BJ) single point of a molecule in our DFT code, with a search for lower electronic states (4 atoms): 11 s on one H200.", "ωB97M-V single point of a molecule in our DFT code, with a search for lower electronic states (4 atoms): 12 s on one H200.", "HSE06-D3(BJ) single point in our DFT code, with a search for lower electronic states (195 atoms): 31 s on one H100.", "ωB97M-V single point in our DFT code, with a search for lower electronic states (195 atoms): 71 s on one H100.", "HSE06-D3(BJ) single point of a molecule in our DFT code, with a search for lower electronic states (5 atoms): 21 s on 16 vCPUs (AMD EPYC).", "ωB97M-V single point of a molecule in our DFT code, with a search for lower electronic states (5 atoms): 73 s on 16 vCPUs (Intel Xeon)."]}